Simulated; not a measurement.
{"formula": "Ca3(AsO4)2", "space_group": "C2/m", "property": "relaxed structure and formation energy", "method": {"name": "r²SCAN", "program": "dft", "known_error": "On oxides and halides in our tests, it missed measured formation enthalpies by 0.07 eV per atom and volumes by 1% on average. Its competing phases and elements may have used any of our builds. Put on one zero, their energies agreed within 0.13 meV per atom in nine of ten, but about one magnetic run in fifty ended in another state."}, "notes": ["A learned potential took the relaxation's first steps, and DFT finished it. No distortion of lower symmetry was looked for, except any that an order of spins or orbitals brings, so the crystal may be unstable against one.", "The hull is built from a list of measured and predicted phases of these elements, in the same method. Most of those were relaxed by a learned potential and then loosely by DFT, which in a few left the potential's cell as it was.", "A label such as Ca1 counts that element's sites, in the structure's order.", "The formation energy is relative to fcc Ca, black As (not its usual form) and O₂ molecules.", "The gap in r²SCAN is typically 20 to 30% too narrow, by our tests."], "structure": {"cell": {"a": 9.881, "b": 6.742, "c": 5.748, "beta": 113.12}, "sites": [["Ca", "2a", 0, 0, 0], ["Ca", "4h", 0, 0.2731, 0.5], ["As", "4i", 0.3154, 0, 0.8696], ["O", "4i", 0.1254, 0, 0.7336], ["O", "4i", 0.3602, 0, 0.1852], ["O", "8j", 0.1302, 0.292, 0.2328]], "relaxed_in": "r²SCAN", "before_relaxation": {"source": "a calculated one from the Alexandria database", "space_group": "C2/m", "cell": {"a": 10.009, "b": 6.844, "c": 5.815, "beta": 113.19}, "sites": [["Ca", "2a", 0, 0, 0], ["Ca", "4h", 0, 0.2724, 0.5], ["As", "4i", 0.3162, 0, 0.8712], ["O", "4i", 0.1247, 0, 0.734], ["O", "4i", 0.3609, 0, 0.189], ["O", "8j", 0.13, 0.291, 0.2333]]}}, "values": {"formation_energy_eV_per_atom": -2.442, "energy_above_hull_meV_per_atom": 54, "cohesive_energy_eV_per_atom": 5.11, "band_gap_eV": 4.27, "gap_is_direct": false, "least_direct_gap_eV": 4.4, "density_g_per_cm3": 3.75, "volume_Å3_per_atom": 13.54, "magnetic_order": "none", "dimensions_of_bonding": 3, "is_polar": false, "nearest_neighbours_Å": {"As–O": 1.69, "Ca–O": 2.32}, "neighbours": {"Ca1": "6 O (2 at 2.32 and 4 at 2.44 Å) [CaO₆ octahedron, angles 73 to 107°; 2 more O at 3.29 Å]", "Ca2": "6 O (2 at 2.33 and 4 at 2.36 Å) [CaO₆ octahedron, angles 75 to 99°]", "As": "4 O (3 at 1.69 and 1 at 1.73 Å) [AsO₄ tetrahedron, angles 105 to 113°]", "O1": "1 As at 1.73 Å and 3 Ca (1 at 2.32 and 2 at 2.33 Å)", "O2": "1 As at 1.69 Å and 2 Ca at 2.36 Å", "O3": "1 As at 1.69 Å and 2 Ca at 2.36 and 2.44 Å"}, "shortest_distances_of_other_pairs_Å": {"Ca–Ca": 3.06}, "lowest_mixture_of_other_formulas": [{"formula": "Ca2As2O7", "space_group": "P-1", "share_of_atoms": 0.846, "formation_energy_eV_per_atom": -2.277, "structure_is_by_analogy": true}, {"formula": "CaO", "space_group": "Fm-3m", "share_of_atoms": 0.154, "formation_energy_eV_per_atom": -3.219, "structure_is_from": "the Materials Project"}], "energy_above_that_mixture_meV_per_atom": -20}, "measured": ["Measured on Ca3(AsO4)2 (phase not stated): density 3.62 g/cm³ (298 K, amorphous powder).", "Measured on Ca3(AsO4)2 (R3c): density 3.62 g/cm³ (293 K).", "Measured on Ca3(AsO4)2 (R3c): density 3.6 g/cm³ (298 K).", "Measured on Ca3(AsO4)2 (R3c): formation enthalpy -3298.7 kJ/mol, or -2.6299 eV/atom (single crystal, 298 K).", "Measured on Ca3(AsO4)2 (R3c): formation enthalpy -3330.5 kJ/mol (298 K).", "Measured on Ca3(AsO4)2 (R3c): formation enthalpy -3298.7 kJ/mol (single crystal, 298 K)."], "notes_on_the_results": {"notes": ["Through its 6 O, each Ca shares edges with 4 Ca, and corners with 6 As. Through its 4 O, As shares corners with 9 Ca.", "The crystal lies 54 meV per atom above another structure of this formula, one from the Materials Project in space group R3. That structure has a formation energy of −2.496 eV per atom and 13.9 Å³ per atom, and is listed with 91 atoms in its primitive cell. On its own mesh of k-points, that structure's gap is 4.7 eV in r²SCAN.", "No moments survive from a start with parallel spins.", "The band gap is indirect, from a point near k = (0.4, 0, 0.26) to Γ. The least direct gap lies at Γ. Here k is in the reciprocal axes of the conventional cell."]}, "run_times": {"relaxation_and_ground_state": ["The learned potential PET-MAD, first guess at the structure, which DFT may not use (13 atoms): 10 s on 4 vCPUs (AMD EPYC).", "r²SCAN single point, 2 runs (13 atoms): 6 s (60 k-points, spin-polarised) and 19 s (252 k-points) on 4 vCPUs (AMD EPYC).", "r²SCAN relaxation (13 atoms, 60 k-points, 5 steps): 6 s on 16 vCPUs (AMD EPYC).", "r²SCAN single point with band energies (13 atoms, 60 k-points, bands at 89 k-points): 12 s on 16 vCPUs (Intel Xeon).", "r²SCAN single point with band energies, 2 runs (13 atoms, 60 k-points): 9 s (bands at 23 k-points) and 10 s (bands at 15 k-points) on 4 vCPUs (AMD EPYC).", "Together these used 8.4 vCPU-minutes."]}}